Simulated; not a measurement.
{"formula": "LaOF", "space_group": "P4/nmm", "property": "doping limits", "method": {"name": "r²SCAN supercells of the charged native defects, at one k-point, relaxed in VASP, given their energies by single points in our DFT code, corrected for their size, and set against HSE06's band edges", "program": "VASP 6.6.1 for the supercells' structures, with our DFT code for their energies, our DFT code for the band edges and the permittivity, and pydefect 0.10.1 for the correction", "known_error": "Where two crystals' limits differed by 0.75 eV or more, the one with the lower value had reached the higher measured carrier density in 26 of 26 p-type pairs, mostly against three oxides, and 36 of 47 n-type ones, and in wide gaps the limits can be too hopeful by 0.7 eV or more. Those tests had VASP's energies for the supercells, and not our DFT code's. The cells weren't relaxed again in our DFT code, which would usually change the energies only slightly."}, "notes": ["The limits are from vacancies of La, O and F; interstitial La, O and F; the antisites F on O, F on La, O on La, La on F, La on O and O on F. Net charges are in brackets, with any spin. With its electrons paired, each is taken at its usual charges, or, if it has none, at growing charges of both signs, up to one that is too great for it, and beyond 4 only as far as its ions' full charges lead. Unpaired electrons are tried where one of those states has a level for them. A listed state needn't be the defect's stable one anywhere in the gap, and at a high charge may include carriers that the host traps beside it. The supercell has 48 atoms, and its images lie 10.0 Å apart. There, at one mean-value k-point, away from Γ, VASP relaxed 74 defect structures with PBEsol, and then, with r²SCAN, each defect's best at each charge that it held. A relaxation stops, often at its first step in the second functional, once it is predicted to gain under 4 meV more in the first or 8 meV in the second, and that gain is counted. One that runs out of steps may have up to 50 meV left. The size correction (after Kumagai and Oba) uses a static permittivity of 11.1 to 15.7 by axis.", "A limit is the Fermi level at which the first of these native defects costs nothing, and says nothing of whether a dopant dissolves or is shallow. The growth may be as rich in F as the element is at 0 K, and isn't limited by the hot gas.", "The remaining notes are on the crystal's structure and ground state.", "The gap in r²SCAN is typically 20 to 30% too narrow, by our tests."], "caution": "Some of these results are doubtful; see the notes after them.", "values": {"host_band_gap_eV": 6.36, "p_type_limit_above_valence_band_eV": 1.51, "n_type_limit_below_conduction_band_eV": 0.9, "growth_for_these_limits": "the best for each doping"}, "structure": {"origin_choice": 2, "cell": {"a": 4.076, "c": 5.827}, "sites": [["La", "2c", 0.25, 0.25, 0.2156], ["O", "2a", 0.75, 0.25, 0], ["F", "2b", 0.75, 0.25, 0.5]], "relaxed_in": "r²SCAN", "starting_structure": "a calculated one from the Materials Project"}, "ground_state": {"method": "r²SCAN", "program": "our DFT code", "energy_above_hull_meV_per_atom": 0, "magnetic_order": "none"}, "notes_on_the_results": {"notes": ["Aligned by the mean electrostatic potential, HSE06's valence-band top lies 0.66 eV below r²SCAN's, and its conduction-band bottom 0.63 eV above r²SCAN's, whose gap is 5.08 eV with the supercell's settings. The chemical potentials are bounded by the crystal's competing phases, calculated in our DFT code with r²SCAN at 0 K, and by O₂ at 1000 K and 1 bar, with free energies from CODATA and the NIST-JANAF tables. Any lower form of its own formula is ignored.", "The formation energies and limits are from single points in our DFT code with r²SCAN, at the same k-point, on the structures that VASP relaxed in that functional. The elements' energies are our DFT code's too, as the chemical potentials are. The structures, the spins and the orbitals that decide which states count are VASP's. So are r²SCAN's own gap and band edges above.", "p-type limit: 1.51 eV, counted from the valence-band top into the gap. With the Fermi level there, F on O (+) costs nothing. This is in the growth that favours p-type doping most, with chemical potentials, counted from the elements at 0 K, of −7.56 eV for La, −1.10 eV for O and −3.82 eV for F, in equilibrium with O₂ gas at 1000 K and 1 bar and solid La₂O₃ from the Materials Project.", "In that growth, with the Fermi level at the valence-band top, the formation energies, in the order in which the donors would pin it, are −1.51 eV for F on O (+), −1.33 eV for the F vacancy (+), −2.28 eV for the O vacancy (2+), −1.28 eV for La on F (4+), −1.49 eV for La on O (5+), −0.14 eV for interstitial La (3+), 1.41 eV for La on O (4+, spin 1/2), 2.03 eV for La on F (3+, spin 1/2), 2.90 eV for O on La (3+, spin 1), 1.31 eV for the O vacancy (+, spin 1/2), 4.88 eV for La on O (3+), 3.38 eV for interstitial La (2+, spin 1/2), 5.75 eV for La on F (2+, spin 1), 3.18 eV for interstitial F (+), 8.56 eV for La on O (2+, spin 1/2), 6.04 eV for O on La (+), 9.82 eV for La on F (+, spin 1/2) and 12.68 eV for La on O (+, spin 1). F on O (+) has 4 La at 2.51 Å, 4 O at 2.83 Å and 2 F at 2.83 Å, where O had 4 La at 2.39 Å, 4 O at 2.88 Å and 2 F at 2.91 Å.", "n-type limit: 0.90 eV, counted from the conduction-band bottom into the gap. With the Fermi level there, O on F (−) costs nothing. This is in the growth that favours n-type doping most, with chemical potentials, counted from the elements at 0 K, of 0.00 eV for La, −6.46 eV for O and −6.01 eV for F, in equilibrium with elemental La and solid LaF₃ from the Materials Project.", "In that growth, with the Fermi level at the conduction-band bottom, the formation energies, in the order in which the acceptors would pin it, are −0.90 eV for O on F (−), −0.73 eV for interstitial F (−), −1.14 eV for the F vacancy (2−, spin 1/2), −0.35 eV for the F vacancy (−), −0.66 eV for the La vacancy (3−), −0.80 eV for F on La (4−), −0.89 eV for O on La (5−), −0.01 eV for interstitial O (2−), 3.80 eV for La on F (5−, spin 1/2), 3.53 eV for O on La (4−, spin 1/2), an uncertain amount for La on F (4−), 3.82 eV for F on La (3−, spin 1/2), 4.32 eV for La on F (3−, spin 1/2), 3.33 eV for La on F (2−), 4.21 eV for the La vacancy (2−, spin 1/2), 6.73 eV for O on La (3−), 3.82 eV for interstitial O (−, spin 1/2), 9.04 eV for F on La (2−), 4.68 eV for La on F (−, spin 1/2), 4.82 eV for La on O (−), 10.59 eV for O on La (2−, spin 1/2), 14.06 eV for F on La (−, spin 1/2) and 14.70 eV for O on La (−). Where an amount is called uncertain, the potentials at the distant atoms, on which its correction for the supercell's size is aligned, disagree among themselves. Where a defect costs more at a greater charge, by these energies it never takes that charge with the Fermi level in the gap. O on F (−) has 4 La at 2.49 Å, 2 O at 2.96 Å and 4 F at 2.96 Å, where F had 4 La at 2.63 Å, 4 F at 2.88 Å and 2 O at 2.91 Å.", "HSE06 often falls short in a gap this wide. DD-RSH-CAM, a hybrid whose exact exchange follows the crystal's screening in r²SCAN, puts the band edges 8.1 eV apart, by our DFT code and without spin–orbit coupling. In oxides that is often 0.5 eV or more too wide. With its edges in place of HSE06's, the same defects would give a p-type limit of 2.59 eV and an n-type limit of 1.51 eV. In our tests on four oxides and nitrides, published n-type limits lay within about 0.2 eV of DD-RSH-CAM's, and three p-type ones between the two hybrids'.", "F on La (2+) and F on La (+) are left out, since each doesn't hold that charge here, and takes electrons from the valence band or from distant atoms. La on O (3−) and La on O (2−) are left out, since each doesn't hold that charge here, and gives electrons to the conduction band or to distant atoms. Whether a defect holds a charge was tested only in PBEsol or r²SCAN, so a state that is left out might be held with the Fermi level between r²SCAN's band edge and HSE06's. One of the runs for O on La (3+, spin 1) gave no usable energy, so a cheaper form may have been missed."]}, "run_times": {"this_property": ["Our DFT code, r²SCAN single point, 43 runs: from 8 s (6 atoms, 96 k-points) to 59 s (49 atoms, 1 k-point, charged cell) on 4 vCPUs (Intel Xeon), summing to 19 min.", "Our DFT code, HSE06 single point with band energies (6 atoms, 64 k-points, bands at 4 k-points): 23 s on 16 vCPUs (AMD EPYC).", "Our DFT code, r²SCAN single point with band energies (6 atoms, 245 k-points, bands at 4 k-points): 9 s on 4 vCPUs (Intel Xeon).", "Our DFT code, r²SCAN DFPT Γ-point phonons, permittivity and Born charges with their ground state (6 atoms, 96 k-points, further k-points of its own for the field's response): 34 s on 4 vCPUs (Intel Xeon).", "pydefect, finite-size charge corrections, 119 runs: 2 to 3 s each on 4 vCPUs, summing to 4.9 min.", "Our DFT code, r²SCAN DFPT permittivity and Born charges with their ground state (6 atoms, 96 k-points, further k-points of its own for the field's response): 10 s on 4 vCPUs (Intel Xeon).", "Our DFT code, RPA@r²SCAN dielectric matrix at one q-point with its ground state (6 atoms, 4 k-points, 869 empty bands, 150 eV screening cutoff): 10 s on 4 vCPUs (AMD EPYC).", "Our DFT code, DD-RSH-CAM single point (6 atoms, 64 k-points): 12 s on 16 vCPUs (AMD EPYC).", "Our DFT code, DD-RSH-CAM's screened stand-in single point with band energies (6 atoms, 64 k-points, bands at 4 k-points): 28 s on 16 vCPUs (AMD EPYC).", "Its runs, timed or not, include those on the perfect crystal, and any on an element, but not those behind its hull of competing phases."]}}